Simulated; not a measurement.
{"series": "Exchange of hydroxide, oxide or water for H₂O₂, to give Ta(V) with n × peroxide, at a net charge of 0", "what_changes": "the number of ligands, n", "about": "These values are gathered from the members' own records, and the series may have further members that aren't given here. A pair of members is compared in the methods that have both. The methods disagree on it if two put it in opposite orders, each by more than any stated margin, and it's otherwise too close to tell if one is within that margin. Signs are counted likewise. A percentage is null where the mean size is within the margin. Agreement between methods doesn't show that they're right.", "quantities": [{"quantity": "log₁₀ K of exchange, with 12 outer waters", "methods_and_checks": ["Single points in def2-TZVPD and SMD water, with any CCSD(T) in a local approximation (DLPNO) and near its basis limit, on B3LYP-D4's structures and vibrations of the lowest forms that a learned potential proposed, at 25 °C. Any CCSD(T) has ωB97M-V's outer waters. All methods share their arrangements, which scatter by about 6 kJ/mol a solute, so small differences between members may be chance. We found too few measured constants of this sort to check it. As a rough guide, this is the check of our binding constants. Against 553 binding constants that were measured, or follow from measured constants, ωB97M-V's values with 12 outer waters were 2.5 powers of ten off on average (50% of their mean size), with a mean error of +1.8.", "The local approximation can err more for a metal's oxo ions than for other species. On seven such reactions it was within 0.04 eV of canonical CCSD(T) for four, and off by 1.0, 2.2 and 2.3 powers of ten for the rest, the last being for HMnO₄'s pKa with no outer waters, which it puts at −2.0 against the canonical −4.3 (about 50% off)."], "members": [{"member": "n = 1", "note": "[TaO(OH)₃(H₂O)₂] + H₂O₂ ⇌ [Ta(O₂)(OH)₃(H₂O)₂] + H₂O.", "ωB97M-V": 3.2, "PBE0-D3(BJ)": 3.5, "r²SCAN-D4": 4.6, "CCSD(T)": 2.6}, {"member": "n = 2", "note": "[Ta(O₂)(OH)₃(H₂O)₂] + H₂O₂ ⇌ [Ta(O₂)₂(OH)(H₂O)₃] + H₂O.", "ωB97M-V": 5.8, "PBE0-D3(BJ)": 6.1, "r²SCAN-D4": 6.2, "CCSD(T)": 8.1}], "agreement": {"margin": 0.5, "all methods": {"on_each_member's_sign": {"agree": 2, "disagree": 0}, "on_each_pair's_order": {"agree": 1, "disagree": 0}}, "PBE0-D3(BJ) against ωB97M-V": {"on_each_member's_sign": {"agree": 2, "disagree": 0}, "on_each_pair's_order": {"agree": 1, "disagree": 0}, "mean_difference": 0.3, "mean_absolute_difference_as_percent_of_the_mean_size": 6.7, "mean_absolute_difference_in_changes_between_members_as_percent_of_their_mean_size": 0.0}, "r²SCAN-D4 against ωB97M-V": {"on_each_member's_sign": {"agree": 2, "disagree": 0}, "on_each_pair's_order": {"agree": 1, "disagree": 0}, "mean_difference": 0.9, "mean_absolute_difference_as_percent_of_the_mean_size": 20.0, "mean_absolute_difference_in_changes_between_members_as_percent_of_their_mean_size": 38.5}, "CCSD(T) against ωB97M-V": {"on_each_member's_sign": {"agree": 2, "disagree": 0}, "on_each_pair's_order": {"agree": 1, "disagree": 0}, "mean_difference": 0.85, "mean_absolute_difference_as_percent_of_the_mean_size": 32.2, "mean_absolute_difference_in_changes_between_members_as_percent_of_their_mean_size": 111.5}}}, {"quantity": "log₁₀ K of exchange, with no outer waters", "methods_and_checks": ["Single points in def2-TZVPD and SMD water, with any CCSD(T) in a local approximation (DLPNO) and near its basis limit, on B3LYP-D4's structures and vibrations of the lowest forms that a learned potential proposed, at 25 °C. Each species' form was chosen by ωB97M-V, allowing for outer waters, and so needn't be its lowest without them, or in another method. We found too few measured constants of this sort to check it. As a rough guide, this is the check of our binding constants. Against 553 binding constants that were measured, or follow from measured constants, ωB97M-V's values with no outer waters were 9.3 powers of ten off on average (185% of their mean size), with a mean error of +9.3.", "The local approximation can err more for a metal's oxo ions than for other species. On seven such reactions it was within 0.04 eV of canonical CCSD(T) for four, and off by 1.0, 2.2 and 2.3 powers of ten for the rest, the last being for HMnO₄'s pKa with no outer waters, which it puts at −2.0 against the canonical −4.3 (about 50% off)."], "members": [{"member": "n = 1", "note": "[TaO(OH)₃(H₂O)₂] + H₂O₂ ⇌ [Ta(O₂)(OH)₃(H₂O)₂] + H₂O.", "ωB97M-V": 6.3, "PBE0-D3(BJ)": 6.2, "r²SCAN-D4": 8.1, "LC-ωPBE-D3(BJ)": 6.0, "CCSD(T)": 5.7}, {"member": "n = 2", "note": "[Ta(O₂)(OH)₃(H₂O)₂] + H₂O₂ ⇌ [Ta(O₂)₂(OH)(H₂O)₃] + H₂O.", "ωB97M-V": -0.3, "PBE0-D3(BJ)": -0.9, "r²SCAN-D4": 0.7, "LC-ωPBE-D3(BJ)": -1.1, "CCSD(T)": 2.1}], "agreement": {"margin": 0.5, "all methods": {"on_each_member's_sign": {"agree": 1, "disagree": 1}, "on_each_pair's_order": {"agree": 1, "disagree": 0}}, "PBE0-D3(BJ) against ωB97M-V": {"on_each_member's_sign": {"agree": 1, "disagree": 0, "too_close_to_tell": 1}, "on_each_pair's_order": {"agree": 1, "disagree": 0}, "mean_difference": -0.35, "mean_absolute_difference_as_percent_of_the_mean_size": 10.6, "mean_absolute_difference_in_changes_between_members_as_percent_of_their_mean_size": 7.6}, "r²SCAN-D4 against ωB97M-V": {"on_each_member's_sign": {"agree": 1, "disagree": 0, "too_close_to_tell": 1}, "on_each_pair's_order": {"agree": 1, "disagree": 0}, "mean_difference": 1.4, "mean_absolute_difference_as_percent_of_the_mean_size": 42.4, "mean_absolute_difference_in_changes_between_members_as_percent_of_their_mean_size": 12.1}, "LC-ωPBE-D3(BJ) against ωB97M-V": {"on_each_member's_sign": {"agree": 1, "disagree": 0, "too_close_to_tell": 1}, "on_each_pair's_order": {"agree": 1, "disagree": 0}, "mean_difference": -0.55, "mean_absolute_difference_as_percent_of_the_mean_size": 16.7, "mean_absolute_difference_in_changes_between_members_as_percent_of_their_mean_size": 7.6}, "CCSD(T) against ωB97M-V": {"on_each_member's_sign": {"agree": 1, "disagree": 0, "too_close_to_tell": 1}, "on_each_pair's_order": {"agree": 1, "disagree": 0}, "mean_difference": 0.9, "mean_absolute_difference_as_percent_of_the_mean_size": 45.5, "mean_absolute_difference_in_changes_between_members_as_percent_of_their_mean_size": 45.5}}}, {"quantity": "the product's shortest bond from the centre to that ligand, in Å", "methods_and_checks": ["B3LYP-D4 in C-PCM water, with no outer waters. Each species' form was chosen by ωB97M-V, allowing for outer waters, and so needn't be its lowest without them, or in another method."], "members": [{"member": "n = 1", "note": "In [Ta(O₂)(OH)₃(H₂O)₂].", "B3LYP-D4": 1.975}, {"member": "n = 2", "note": "In [Ta(O₂)₂(OH)(H₂O)₃].", "B3LYP-D4": 1.982}]}]}